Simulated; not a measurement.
{"formula": "PbO", "space_group": "Pbcm", "property": "orbital make-up of the electronic states", "method": {"name": "r²SCAN+rVV10, with Löwdin's projections of the states", "program": "our DFT code", "known_error": "In our tests on 61 crystals, our DFT code and VASP agreed within 0.05 eV on a centre and 1 point on a share nine times in ten, but another choice of orbitals often changes a share by 10 to 60% of itself, and typically moves a centre by 0.1 eV, or by 0.3 for an early metal's d and 0.7 for a metal's p."}, "notes": ["Our DFT code projects the states on free atoms' orbitals, made orthogonal by Löwdin's method, and our own script averages over energy, so counts and shares are approximate.", "A shell's centre is the mean energy of the middle 80% of its filled states, over all its element's atoms, and its marks are the means around their 10% and 90% points. Its count includes its share of the bonds, so a formally empty shell has one too.", "What a shell has below the lowest energy that is counted, as in the 2s bands of N, O and F, is left out, so its count can be short.", "Energies are from the valence-band top, and states are counted down to −12 eV, or −17 for Pb 6s. A shell may have gaps between its marks, so its centre is a mean and needn't be a level. Weight in a distant band can pull a mark far out, and the centre too.", "The shares of the highest filled and the lowest empty state are means over any states that are degenerate with them. Those within 0.3 eV can differ, since a flatter band nearby can outweigh that state.", "The rest of the states lies in shells that aren't named, such as most elements' outer s, or in no orbital, as between the atoms.", "These states are calculated without spin–orbit coupling, which would split Pb 6p.", "The remaining notes are on the crystal's structure and ground state.", "The gap in r²SCAN+rVV10 is typically 20 to 30% too narrow, by our tests.", "With spin–orbit coupling a gap in r²SCAN+rVV10 is usually too narrow, so it needn't be nearer the real one than the gap without."], "values": {"filled_shells": {"Pb 6s": {"electrons_per_atom": 1.7, "centre_eV": -5.76, "lower_mark_eV": -7.7, "upper_mark_eV": -0.6}, "Pb 6p": {"electrons_per_atom": 1.2, "centre_eV": -2.37, "lower_mark_eV": -5.1, "upper_mark_eV": -0.5}, "O 2p": {"electrons_per_atom": 4.9, "centre_eV": -2.08, "lower_mark_eV": -5.5, "upper_mark_eV": -0.5}}, "shares_within_0.3_eV_of_the_valence_band_top_percent": {"O 2p": 66, "Pb 6s": 19, "Pb 6p": 13, "the rest": 2}, "shares_within_0.3_eV_of_the_conduction_band_bottom_percent": {"Pb 6p": 71, "O 2p": 11, "Pb 6s": 1, "the rest": 17}, "shares_of_the_highest_filled_state_percent": {"O 2p": 69, "Pb 6s": 19, "Pb 6p": 9, "the rest": 2}, "shares_of_the_lowest_empty_state_percent": {"Pb 6p": 73, "O 2p": 9, "the rest": 18}}, "structure": {"cell": {"a": 5.93, "b": 5.508, "c": 4.706}, "sites": [["Pb", "4d", 0.2298, 0.0109, 0.25], ["O", "4d", 0.133, 0.407, 0.25]], "relaxed_in": "r²SCAN+rVV10", "starting_structure": "a measured one from the Crystallography Open Database"}, "ground_state": {"method": "r²SCAN+rVV10", "program": "our DFT code", "energy_above_hull_meV_per_atom": 0, "magnetic_order": "none"}, "run_times": {"this_property": ["Our DFT code, r²SCAN+rVV10 single point with density of states (8 atoms, 150 k-points, 1,200-point k-mesh for the density of states): 8 s on 16 vCPUs (AMD EPYC)."]}}